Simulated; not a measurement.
{"formula": "NbSiTe", "space_group": "P4/nmm", "property": "electric field gradients and quadrupole couplings", "method": {"name": "r²SCAN+rVV10", "program": "dft", "known_error": "In our tests on 74 crystals, 83 quadrupole couplings of various elements lay typically 10% from the measured ones, and within 25% four times in five, though small ones can be far off."}, "notes": ["The gradients are for atoms at rest. Vzz is the tensor's principal value of largest size. A coupling is the size of eQVzz/h, for the isotope's tabulated quadrupole moment Q (Stone, IAEA, INDC(NDS)-0833, 2021).", "Spin–orbit coupling is left out, which can move the gradients at and beside Te. In our tests it moved some heavy elements' by next to nothing, and Bi's in Bi₂Se₃ by over half."], "caution": "Some of these results are doubtful; see the notes after them.", "values": {"sites": {"Nb": {"Vzz_1e21_V_per_m2": -2.23, "asymmetry": 0.0, "Vzz_axis": "along c", "isotope": "93Nb", "quadrupole_coupling_size_MHz": 17.3, "highest_NQR_line_MHz": 2.88}, "Si": {"Vzz_1e21_V_per_m2": -4.64, "asymmetry": 0.0}, "Te": {"Vzz_1e21_V_per_m2": -4.37, "asymmetry": 0.0}}}, "structure": {"origin_choice": 2, "cell": {"a": 3.534, "c": 10.098}, "sites": [["Nb", "2c", 0.25, 0.25, 0.1948], ["Si", "2a", 0.75, 0.25, 0], ["Te", "2c", 0.25, 0.25, 0.6635]], "relaxed_in": "r²SCAN+rVV10", "starting_structure": "a calculated one from the Alexandria database"}, "ground_state": {"method": "r²SCAN+rVV10", "program": "dft", "energy_above_hull_meV_per_atom": 28, "magnetic_order": "none"}, "notes_on_the_results": {"notes": ["By Löwdin's projections, Nb's d orbitals hold 4.45 electrons, and dxy + dx²−y² − (dxz + dyz)/2 − dz² is −0.12, with z along the axis of Vzz. These counts move charge from anions to cations, so they compare only between sites with like neighbours, and to about 0.03 electron. A positive imbalance makes Vzz more positive, but uneven p orbitals, which aren't counted, often outweigh it.", "At Si and Te, a coarser mesh of k-points may change the gradient by up to a quarter, or by 0.04 × 10²¹ V/m² where it is small."]}, "run_times": {"this_property": ["r²SCAN+rVV10 single point with electric field gradients (6 atoms, 3,240 k-points): 9 s on 16 vCPUs (AMD EPYC).", "r²SCAN+rVV10 single point with electric field gradients (6 atoms, 1,568 k-points): 15 s on 4 vCPUs (AMD EPYC).", "r²SCAN+rVV10 single point (6 atoms, 726 k-points): 14 s on 4 vCPUs (AMD EPYC).", "Together these used 4.3 vCPU-minutes."]}}